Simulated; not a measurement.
{"material": "amorphous SiO₂/largely crystalline HfO₂ with an oxide layer of 75% La and 25% B", "family": "dipole layers between amorphous silica and largely crystalline hafnia", "design": {"dopant": "B", "codopant": "La", "share": 75}, "added_cations_1e14_per_cm2": {"B": 1.81, "La": 5.44}, "method": "Learned potentials made this structure. NEP89 quenched the two films, and PET-MAD relaxed them, and then, with every mass set to 25 u, melted the middle of the stack at 5000 K, held it at 3200 K for 4.5 ps, cooled it to 1400 K in 9 ps and then to 100 K, and relaxed it. r²SCAN at 500 eV (PAW, Γ point, dipole correction) then relaxed it for up to 12 steps, towards 0.12 eV/Å. Atoms tagged 0 stayed where the potentials put them, and those tagged 2 moved as one body. The undoped stacks' and crystalline oxides' values were calculated beforehand in the DFT code, with the same PAW files. A threshold shift is the vacuum step of a blank, which is the same stack with a layer of HfO₂, less this stack's.", "check_against_measurements": "This method missed its check: for six elements, differences between mean shifts were 0.32 V off, where 0.25 was allowed and predicting no change gives 0.44. That supports a large change's direction, and not its size. The other quantities are unchecked.", "limits": "There is no silicon channel, gate metal or fixed charge, and the layer was put at the interface by hand. The potentials have no explicit long-range electrostatics. PET-MAD's energies favour large dipoles more than r²SCAN's do, so it probably exaggerates differences between layers. The slab's free faces can set its gap. The melt's height is fixed by an assumed volume for each oxide, which the added thickness mostly repeats.", "note": "This is one small glass. Its step scatters from glass to glass by 0.6 to 1.2 V, depending on the layer, so only the mean of many is a prediction. A state's shares are as the DFT code divides it among the atoms, and another division would give other shares.", "zero_of_the_shifts": "The blank only adds HfO₂ to HfO₂, which should shift nothing, yet its vacuum step lies 0.26 ± 0.05 V from that of the stack with no layer, for an unknown cause. So the zero of these shifts is unsure by about that much, and those from the blank were mostly more negative than the measured ones.", "threshold_shift_of_all_cells_V": {"mean": -0.609, "standard_error": 0.068, "cells": 127, "mean_from_the_stack_with_no_layer": -0.345}, "r2SCAN": {"vacuum_step_hafnia_less_silica_eV": -0.39, "slab_gap_eV": 3.614, "highest_filled_state_shares": {"O": 0.95, "Si": 0.0, "Hf": 0.04, "La": 0.0, "B": 0.0}, "lowest_empty_state_shares": {"O": 0.2, "Si": 0.01, "Hf": 0.01, "La": 0.78, "B": 0.01}, "threshold_shift_V": -0.56, "largest_force_left_eV_per_angstrom": 0.11, "dopants": {"B": {"effective_coordination_number": 2.95, "oxygen_bond_angstrom": 1.371, "share_of_its_oxygens_on_Si": 0.33, "share_of_its_oxygens_on_Hf": 0.33}, "La": {"effective_coordination_number": 5.23, "oxygen_bond_angstrom": 2.409, "share_of_its_oxygens_on_Si": 0.56, "share_of_its_oxygens_on_Hf": 0.52}}, "Si_O_Si_bridges": 39, "oxygens_on_one_Si": 18, "O_O_bonds": 0}, "structure_from_the_learned_potentials": {"cell_angstrom": [10.5, 10.5, 29.0], "elements": "O O O O Si O O Si O O O Si O O Si O O Si O O O O O O O O O O Si O Si O Si O O Si O Si O O O O Si O Si O O Si O O Si Si Si O O Si O O O O O Si Si O Si Si O Si Si Si O O O O O O O O O O Hf Hf Hf Hf Hf O Hf O O Hf Hf O O O O O O O O Hf O O O Hf Hf O Hf O O Hf Hf O Hf O O Hf O O O O O O Hf O O Hf Hf Hf O O Hf Hf Hf O Hf O O O O O O O O O O La La O O B O O O O La La O O La B O O O La", "tags": "01000010101100001000110010110110011101110110101010101000111111100011011021212121222121112212122222112212122111122221211112211211211122221111122111111111111111111111", "positions_angstrom": [[1.927, 1.31, 7.574], [7.646, 0.024, 13.814], [3.949, 4.829, 5.803], [0.362, 1.265, 5.453], [1.901, 1.433, 5.941], [4.692, 8.739, 5.319], [7.971, 6.133, 12.218], [2.369, 4.428, 5.933], [2.137, 3.901, 16.393], [0.579, 6.617, 7.377], [1.303, 6.532, 11.907], [0.368, 1.457, 13.802], [9.398, 4.539, 7.154], [5.057, 4.369, 8.004], [8.849, 8.543, 5.999], [2.846, 0.21, 5.427], [4.26, 7.197, 15.355], [0.757, 1.27, 8.691], [10.086, 7.746, 5.278], [2.122, 8.178, 5.798], [2.168, 7.596, 14.222], [8.597, 6.31, 9.542], [7.41, 8.107, 5.366], [7.438, 3.297, 8.379], [6.65, 4.757, 10.349], [5.612, 6.641, 6.613], [4.815, 7.832, 9.344], [3.001, 5.966, 10.082], [5.364, 5.053, 6.573], [1.413, 4.029, 11.474], [4.336, 1.785, 18.205], [6.166, 9.104, 7.437], [8.04, 3.655, 6.902], [10.407, 2.029, 12.315], [0.475, 5.232, 9.503], [9.03, 7.89, 9.204], [9.86, 1.13, 7.886], [1.015, 9.085, 10.312], [5.331, 2.556, 9.908], [0.415, 2.488, 9.7], [2.357, 2.89, 5.38], [0.597, 9.332, 11.862], [8.129, 5.356, 10.785], [6.804, 4.389, 6.092], [0.077, 3.144, 11.125], [1.598, 4.3, 7.389], [2.582, 8.63, 10.395], [5.981, 8.136, 6.129], [6.377, 0.852, 11.682], [1.528, 5.65, 5.178], [5.14, 1.106, 10.612], [9.491, 1.085, 6.299], [6.082, 3.761, 9.153], [8.904, 10.156, 5.847], [3.611, 9.394, 7.625], [0.962, 7.053, 5.86], [5.608, 1.769, 14.023], [0.151, 8.003, 9.526], [8.39, 8.764, 10.4], [1.063, 0.011, 9.607], [10.286, 10.493, 14.312], [6.148, 0.408, 13.233], [3.693, 7.414, 10.423], [8.875, 8.168, 7.573], [4.966, 9.235, 8.516], [0.256, 5.11, 7.892], [7.333, 4.606, 17.87], [1.826, 6.13, 13.451], [3.306, 9.262, 6.026], [1.572, 5.46, 10.682], [5.251, 10.485, 9.458], [8.444, 2.309, 6.079], [2.548, 6.512, 23.76], [0.507, 2.94, 18.865], [2.544, 1.263, 23.762], [2.554, 10.402, 20.13], [6.046, 8.952, 23.818], [3.211, 5.297, 13.47], [4.293, 1.302, 21.808], [4.552, 7.976, 18.37], [9.546, 5.141, 22.288], [4.296, 2.556, 23.392], [0.797, 7.804, 23.39], [0.524, 6.813, 19.718], [7.795, 7.805, 23.39], [9.194, 4.079, 11.172], [3.989, 6.566, 19.735], [0.046, 7.838, 17.523], [7.795, 1.305, 21.807], [0.796, 2.554, 23.391], [1.054, 1.11, 19.55], [2.547, 8.953, 23.822], [9.734, 8.101, 15.025], [0.798, 4.026, 22.002], [0.792, 1.304, 21.806], [2.546, 3.704, 23.82], [9.545, 6.509, 23.76], [7.793, 6.555, 21.805], [4.713, 2.666, 16.811], [0.478, 9.248, 16.292], [6.044, 6.512, 23.76], [9.546, 3.7, 23.813], [6.026, 6.302, 19.939], [2.548, 10.391, 22.293], [8.986, 6.921, 16.473], [6.046, 1.263, 23.762], [6.046, 5.141, 22.289], [0.581, 5.376, 14.099], [7.732, 7.446, 17.92], [9.436, 4.211, 18.454], [8.219, 0.306, 18.653], [7.796, 9.278, 22.002], [6.046, 10.392, 22.292], [9.547, 8.949, 23.813], [6.047, 3.703, 23.817], [8.519, 0.909, 15.414], [4.294, 6.553, 21.803], [5.158, 9.696, 13.48], [6.97, 9.611, 19.596], [3.997, 5.242, 18.197], [5.697, 2.104, 19.046], [4.296, 4.026, 22.003], [4.296, 7.803, 23.39], [9.941, 2.354, 14.835], [2.956, 2.309, 18.884], [7.796, 2.556, 23.391], [7.557, 7.72, 19.95], [6.698, 2.806, 17.49], [4.296, 9.276, 22.003], [9.489, 7.977, 20.05], [2.23, 4.174, 18.318], [3.048, 9.35, 18.401], [9.548, 10.391, 22.29], [0.8, 9.277, 22.004], [2.546, 5.141, 22.29], [7.796, 4.028, 22.001], [8.452, 2.337, 18.495], [7.135, 0.843, 16.864], [7.41, 6.458, 15.167], [9.354, 10.34, 16.926], [9.428, 4.987, 16.458], [9.546, 1.259, 23.763], [0.795, 6.552, 21.806], [1.329, 10.434, 17.815], [1.963, 1.368, 13.914], [9.057, 8.692, 12.659], [9.011, 4.595, 14.208], [0.651, 5.441, 18.25], [4.263, 0.251, 17.796], [3.043, 7.764, 15.344], [3.78, 0.94, 11.436], [4.269, 7.528, 11.91], [2.282, 7.796, 19.554], [7.402, 2.804, 15.23], [3.27, 3.246, 14.761], [2.984, 9.806, 12.722], [9.768, 0.265, 19.921], [5.663, 4.114, 14.302], [5.498, 6.37, 13.447], [6.228, 2.912, 14.495], [9.478, 5.251, 20.131], [2.424, 5.268, 20.208], [2.543, 8.659, 16.274], [5.774, 6.335, 17.132]]}, "structure_after_r2SCAN": {"cell_angstrom": [10.5, 10.5, 29.0], "elements": "O O O O Si O O Si O O O Si O O Si O O Si O O O O O O O O O O Si O Si O Si O O Si O Si O O O O Si O Si O O Si O O Si Si Si O O Si O O O O O Si Si O Si Si O Si Si Si O O O O O O O O O O Hf Hf Hf Hf Hf O Hf O O Hf Hf O O O O O O O O Hf O O O Hf Hf O Hf O O Hf Hf O Hf O O Hf O O O O O O Hf O O Hf Hf Hf O O Hf Hf Hf O Hf O O O O O O O O O O La La O O B O O O O La La O O La B O O O La", "tags": "01000010101100001000110010110110011101110110101010101000111111100011011021212121222121112212122222112212122111122221211112211211211122221111122111111111111111111111", "positions_angstrom": [[1.927, 1.31, 7.574], [7.491, 0.093, 13.785], [3.949, 4.829, 5.803], [0.362, 1.265, 5.453], [1.901, 1.433, 5.941], [4.692, 8.739, 5.319], [7.91, 6.176, 12.146], [2.369, 4.428, 5.933], [1.886, 3.918, 16.151], [0.579, 6.617, 7.377], [1.229, 6.592, 11.797], [0.231, 1.519, 13.721], [9.398, 4.539, 7.154], [5.057, 4.369, 8.004], [8.849, 8.543, 5.999], [2.846, 0.21, 5.427], [4.085, 7.337, 15.221], [0.757, 1.27, 8.691], [10.086, 7.746, 5.278], [2.122, 8.178, 5.798], [1.996, 7.711, 14.094], [8.539, 6.308, 9.475], [7.41, 8.107, 5.366], [7.438, 3.297, 8.379], [6.609, 4.763, 10.328], [5.612, 6.641, 6.613], [4.79, 7.83, 9.323], [2.989, 5.963, 10.062], [5.364, 5.053, 6.573], [1.369, 4.047, 11.458], [4.127, 1.916, 18.053], [6.166, 9.104, 7.437], [8.04, 3.655, 6.902], [10.292, 2.049, 12.216], [0.449, 5.243, 9.49], [8.959, 7.893, 9.191], [9.86, 1.13, 7.886], [0.936, 9.08, 10.288], [5.299, 2.564, 9.875], [0.423, 2.531, 9.647], [2.357, 2.89, 5.38], [0.51, 9.331, 11.827], [8.079, 5.383, 10.734], [6.804, 4.389, 6.092], [0.027, 3.18, 11.063], [1.598, 4.3, 7.389], [2.5, 8.627, 10.291], [5.981, 8.136, 6.129], [6.285, 0.845, 11.648], [1.528, 5.65, 5.178], [5.072, 1.121, 10.572], [9.491, 1.085, 6.299], [6.073, 3.755, 9.143], [8.904, 10.156, 5.847], [3.611, 9.394, 7.625], [0.962, 7.053, 5.86], [5.46, 1.873, 13.899], [0.068, 8.01, 9.504], [8.275, 8.768, 10.345], [1.012, 0.02, 9.614], [10.139, 10.574, 14.247], [6.0, 0.47, 13.205], [3.628, 7.447, 10.378], [8.875, 8.168, 7.573], [4.966, 9.235, 8.516], [0.256, 5.11, 7.892], [7.132, 4.732, 17.672], [1.688, 6.234, 13.362], [3.306, 9.262, 6.026], [1.552, 5.471, 10.657], [5.227, 10.5, 9.427], [8.444, 2.309, 6.079], [2.322, 6.536, 23.503], [0.292, 3.037, 18.621], [2.318, 1.287, 23.506], [2.323, 10.502, 19.902], [5.82, 8.976, 23.562], [3.07, 5.404, 13.395], [4.067, 1.326, 21.552], [4.337, 8.123, 18.187], [9.321, 5.165, 22.032], [4.07, 2.58, 23.136], [0.571, 7.828, 23.134], [0.311, 6.911, 19.475], [7.569, 7.829, 23.133], [9.147, 4.118, 11.104], [3.738, 6.668, 19.496], [-0.138, 7.944, 17.357], [7.569, 1.329, 21.551], [0.57, 2.578, 23.134], [0.82, 1.221, 19.339], [2.321, 8.977, 23.565], [9.557, 8.193, 14.868], [0.572, 4.05, 21.746], [0.566, 1.328, 21.55], [2.32, 3.728, 23.563], [9.319, 6.533, 23.504], [7.567, 6.578, 21.549], [4.501, 2.804, 16.659], [0.282, 9.379, 16.146], [5.818, 6.535, 23.504], [9.32, 3.724, 23.557], [5.795, 6.443, 19.641], [2.322, 10.415, 22.037], [8.793, 7.047, 16.308], [5.82, 1.286, 23.506], [5.82, 5.165, 22.033], [0.411, 5.51, 13.967], [7.542, 7.646, 17.73], [9.23, 4.303, 18.227], [7.946, 0.418, 18.505], [7.57, 9.302, 21.746], [5.82, 10.415, 22.036], [9.321, 8.973, 23.557], [5.821, 3.727, 23.56], [8.361, 1.027, 15.33], [4.068, 6.576, 21.547], [4.986, 9.791, 13.488], [6.691, 9.737, 19.455], [3.738, 5.399, 17.918], [5.491, 2.241, 18.889], [4.07, 4.05, 21.746], [4.07, 7.827, 23.134], [9.813, 2.449, 14.717], [2.744, 2.438, 18.713], [7.57, 2.58, 23.134], [7.336, 7.842, 19.77], [6.481, 2.934, 17.321], [4.07, 9.3, 21.747], [9.265, 8.057, 19.855], [2.006, 4.271, 18.06], [2.851, 9.481, 18.202], [9.322, 10.415, 22.034], [0.574, 9.301, 21.747], [2.32, 5.164, 22.034], [7.57, 4.051, 21.745], [8.246, 2.45, 18.277], [6.911, 0.967, 16.704], [7.219, 6.641, 14.993], [9.116, 10.395, 16.814], [9.203, 5.11, 16.25], [9.32, 1.283, 23.506], [0.569, 6.576, 21.549], [1.12, 10.582, 17.6], [1.824, 1.416, 13.814], [8.92, 8.771, 12.617], [8.863, 4.666, 14.058], [0.435, 5.542, 17.997], [4.062, 0.392, 17.612], [2.871, 7.897, 15.209], [3.686, 0.991, 11.348], [4.175, 7.645, 11.862], [2.06, 7.9, 19.332], [7.269, 2.903, 15.073], [3.132, 3.311, 14.586], [2.854, 9.877, 12.658], [9.537, 0.35, 19.698], [5.54, 4.214, 14.148], [5.385, 6.461, 13.368], [6.094, 3.01, 14.353], [9.265, 5.331, 19.89], [2.193, 5.343, 19.954], [2.357, 8.809, 16.108], [5.593, 6.509, 16.996]]}, "run_times": ["melt and quench of 2 cells with the learned potential PET-MAD, 64 runs (164 atoms): 2,073 to 5,187 s each on 4 vCPUs (AMD EPYC, Intel Xeon).", "r²SCAN relaxation, 127 runs (164 atoms): 141 to 1,256 s each on 16 vCPUs (AMD EPYC, Intel Xeon).", "HSE06 single point, 4 runs (164 atoms): 614 to 1,033 s each on 16 vCPUs (Intel Xeon)."]}